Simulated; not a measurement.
{"material": "amorphous Hf₈₉Si₆Ta₅ oxide", "family": "amorphous high-κ oxides", "design": {"base": "Hf", "second": "Si", "second_percent": 6, "third": "Ta", "third_percent": 5, "fourth": null, "fourth_percent": 0, "nitrogen": 0}, "nominal_atomic_percent": {"Hf": 29.42, "O": 66.94, "Si": 1.98, "Ta": 1.65}, "method": "One cell of this glass, which learned potentials quenched from the melt and DFT then relaxed. One cell's values scatter about the glass's. Springs kept the hot anions from pairing. So fast a quench leaves more disorder than a real glass has, and the composition may really crystallise or unmix. VASP then calculated the cells in r²SCAN+rVV10 at one k-point, without spin. A cell counts as relaxed if no force is over 0.15 eV/Å. A learned potential proposes how the ions follow a strain or a field, and directions in which it slides are pinned. That can leave one cell's modulus a fifth too high. The moduli are Voigt's averages, an upper bound. Neighbours are counted within 1.32 times the cation's usual distance to its three nearest anions, and their means are over the cations. The mean bond length averages each kind of bond's median. The formation energy is from the elements' crystals and molecules, whose runs had their own cutoff and k-meshes, with no correction. The electrons' responses are plain r²SCAN's. The spectrum is of independent electrons on a finer mesh, with the empty bands raised by HSE06's shift. Tauc's line is fitted where α is 30,000 to 200,000 per cm, and no gap is given where it ends well below the cells' lowest transitions. The index is at 633 nm, from ε∞ in a finite field, with that spectrum's dispersion.", "check_against_measurements": {"summary": "Against measurements on dense films and bulk glasses of oxides and oxynitrides, this method's mean error, and its root-mean-square error in a change, were: density 1% low and 5% (45 cases); Young's modulus 18% low and 21% (29 cases); index 1% high and 3% (34 cases); dielectric constant κ 3% low and 37% (76 cases); Tauc gap 13% low and 23% (31 cases, and 1 with no value). Over amorphous materials of all sorts, they were 1% high and 2% for 50 bond lengths, and 1% high and 13% for 53 coordination numbers. No formation energy or thermal conductivity was compared.", "properties": {"density": {"bar": "met", "least_change_taken_as_resolved": "12%"}, "Young's modulus": {"bar": "missed, with an error in a change of 21% (23% among films), against a bar of 11% and 64% for predicting no change", "least_change_taken_as_resolved": "26%"}, "refractive index": {"bar": "missed, with an error in a change of 4.1% among films, against a bar of 3.5% and 19% for predicting no change", "least_change_taken_as_resolved": "7%"}, "dielectric constant κ": {"bar": "missed, with an error in a change of 37% (45% among films), against a bar of 15% and 90% for predicting no change", "least_change_taken_as_resolved": "57%"}, "Tauc gap": {"bar": "missed, with an error in a change of 23%, against a bar of 9% and 39% for predicting no change", "least_change_taken_as_resolved": "26%"}, "mean bond length": {"bar": "missed, with an error in a change of 2.7% among films, against a bar of 2% and 22% for predicting no change", "least_change_taken_as_resolved": "4%"}, "mean coordination number": {"bar": "missed, with an error in a change of 13% (15% among films), against a bar of 10% and 69% for predicting no change", "least_change_taken_as_resolved": "17%"}}}, "atoms_in_the_cell": {"Hf": 30, "O": 67, "Si": 1, "Ta": 2}, "density_g_per_cm3": 9.171, "youngs_modulus_gpa": 163.466, "mean_coordination": 6.303, "mean_bond_length_angstrom": 2.085, "formation_energy_ev_per_atom": -3.669, "static_dielectric_constant": 16.925, "refractive_index": 2.084, "tauc_gap_ev": 5.088, "bulk_modulus_gpa": 151.778, "shear_modulus_gpa": 61.895, "electronic_dielectric_constant": 4.213, "hse06_gap_between_levels_at_gamma_ev": 4.913, "failures": [], "structure_from_the_learned_potential": {"cubic_cell_side_angstrom": 10.744, "positions_angstrom": {"Hf": [[8.662, 9.716, 1.058], [8.792, 8.554, 6.194], [9.553, 0.881, 5.604], [10.193, 7.567, 9.527], [4.21, 4.666, 6.287], [4.156, 3.398, 2.451], [7.023, 2.351, 7.635], [3.776, 9.194, 8.953], [6.86, 9.828, 8.515], [6.922, 2.368, 0.849], [1.28, 9.082, 1.086], [9.942, 0.149, 8.866], [0.747, 2.236, 0.972], [9.474, 3.617, 9.327], [0.199, 5.619, 6.442], [1.166, 5.386, 1.35], [6.881, 3.34, 4.491], [1.346, 9.207, 6.712], [7.258, 6.911, 3.449], [0.131, 8.146, 3.846], [3.453, 0.527, 1.575], [7.862, 5.955, 0.407], [4.174, 2.731, 9.881], [5.243, 8.597, 1.342], [4.54, 5.974, 10.484], [6.414, 10.097, 4.036], [7.318, 6.05, 7.799], [4.089, 1.222, 5.12], [3.154, 6.929, 3.258], [4.806, 7.969, 5.901]], "O": [[10.576, 9.567, 10.429], [8.238, 10.382, 9.897], [5.531, 6.211, 6.853], [6.858, 8.363, 5.335], [7.812, 8.074, 8.0], [6.385, 6.003, 9.583], [3.983, 4.505, 8.72], [7.179, 8.958, 2.323], [10.613, 9.68, 5.308], [7.975, 4.203, 8.034], [4.427, 3.645, 4.463], [3.182, 9.602, 0.398], [2.529, 5.285, 10.579], [3.615, 7.364, 9.424], [8.775, 1.878, 8.547], [4.926, 10.243, 2.459], [2.918, 4.992, 2.475], [8.632, 10.411, 7.216], [6.811, 5.353, 4.489], [0.315, 1.012, 7.298], [2.469, 0.181, 6.079], [2.72, 2.536, 0.853], [2.092, 2.768, 8.976], [0.668, 7.197, 0.431], [3.663, 6.339, 5.112], [3.71, 7.211, 1.32], [8.295, 10.445, 4.61], [4.947, 1.607, 0.849], [10.455, 1.658, 10.208], [0.288, 3.66, 2.375], [6.158, 2.502, 9.565], [1.003, 6.498, 3.037], [0.873, 7.404, 5.68], [5.636, 9.344, 10.218], [7.968, 0.844, 1.476], [0.873, 6.434, 8.532], [6.196, 3.252, 2.518], [0.394, 4.144, 10.591], [8.566, 7.881, 0.107], [10.644, 1.91, 4.297], [5.926, 3.541, 6.451], [8.556, 6.063, 2.225], [10.267, 9.238, 2.241], [2.09, 8.744, 3.022], [6.128, 0.609, 7.513], [4.825, 4.132, 0.575], [10.628, 4.514, 4.881], [1.35, 0.399, 1.508], [6.143, 6.701, 1.277], [8.193, 3.837, 0.257], [5.091, 7.792, 3.552], [8.163, 2.295, 5.857], [1.871, 10.122, 8.529], [3.763, 0.858, 8.978], [9.12, 6.476, 6.698], [5.316, 8.846, 7.701], [3.304, 1.611, 3.301], [4.721, 9.985, 5.178], [3.43, 2.415, 6.661], [10.411, 8.818, 7.888], [9.03, 7.626, 4.307], [0.106, 4.112, 7.916], [9.15, 5.828, 9.521], [5.993, 1.332, 4.425], [3.085, 8.361, 6.967], [8.625, 3.371, 3.467], [2.252, 4.968, 6.912]], "Si": [[10.181, 3.392, 3.81]], "Ta": [[2.285, 1.245, 7.742], [1.847, 4.76, 8.818]]}}, "structure_relaxed_by_dft": {"cubic_cell_side_angstrom": 10.727, "positions_angstrom": {"Hf": [[8.645, 9.691, 1.054], [8.777, 8.534, 6.18], [9.538, 0.873, 5.589], [10.151, 7.556, 9.494], [4.206, 4.661, 6.28], [4.149, 3.379, 2.454], [7.013, 2.345, 7.621], [3.771, 9.179, 8.945], [6.848, 9.81, 8.495], [6.898, 2.374, 0.849], [1.278, 9.053, 1.069], [9.922, 0.14, 8.843], [0.739, 2.233, 0.968], [9.464, 3.605, 9.31], [0.212, 5.616, 6.429], [1.168, 5.383, 1.346], [6.871, 3.339, 4.485], [1.344, 9.205, 6.703], [7.247, 6.91, 3.446], [0.134, 8.154, 3.837], [3.43, 0.527, 1.596], [7.838, 5.937, 0.403], [4.161, 2.724, 9.874], [5.213, 8.592, 1.333], [4.541, 5.964, 10.481], [6.405, 10.086, 4.02], [7.312, 6.032, 7.786], [4.106, 1.227, 5.143], [3.141, 6.909, 3.258], [4.803, 7.955, 5.898]], "O": [[10.561, 9.539, 10.395], [8.225, 10.368, 9.879], [5.519, 6.2, 6.855], [6.849, 8.349, 5.324], [7.821, 8.053, 8.005], [6.376, 5.974, 9.563], [3.975, 4.495, 8.711], [7.16, 8.941, 2.311], [10.611, 9.676, 5.29], [7.963, 4.184, 8.023], [4.43, 3.626, 4.466], [3.192, 9.585, 0.394], [2.537, 5.263, 10.57], [3.607, 7.347, 9.414], [8.772, 1.867, 8.507], [4.916, 10.229, 2.455], [2.919, 4.981, 2.485], [8.604, 10.39, 7.193], [6.793, 5.356, 4.496], [0.314, 0.988, 7.263], [2.487, 0.19, 6.082], [2.709, 2.525, 0.86], [2.087, 2.767, 8.972], [0.66, 7.178, 0.409], [3.66, 6.329, 5.111], [3.676, 7.204, 1.319], [8.291, 10.407, 4.598], [4.929, 1.623, 0.879], [10.442, 1.653, 10.177], [0.287, 3.669, 2.365], [6.144, 2.48, 9.553], [1.005, 6.506, 3.019], [0.874, 7.403, 5.667], [5.631, 9.338, 10.199], [7.933, 0.837, 1.482], [0.861, 6.433, 8.51], [6.185, 3.26, 2.517], [0.398, 4.142, 10.566], [8.541, 7.863, 0.107], [10.621, 1.902, 4.268], [5.92, 3.538, 6.445], [8.533, 6.044, 2.224], [10.247, 9.214, 2.219], [2.086, 8.746, 3.011], [6.1, 0.604, 7.474], [4.824, 4.122, 0.577], [10.634, 4.507, 4.867], [1.335, 0.392, 1.487], [6.112, 6.695, 1.262], [8.18, 3.825, 0.251], [5.084, 7.777, 3.538], [8.146, 2.284, 5.838], [1.856, 10.107, 8.53], [3.756, 0.85, 8.985], [9.108, 6.456, 6.68], [5.319, 8.808, 7.697], [3.308, 1.598, 3.321], [4.722, 9.967, 5.173], [3.43, 2.431, 6.674], [10.389, 8.816, 7.863], [9.023, 7.61, 4.297], [0.105, 4.112, 7.898], [9.127, 5.808, 9.497], [5.994, 1.333, 4.405], [3.086, 8.366, 6.959], [8.609, 3.384, 3.459], [2.249, 4.969, 6.901]], "Si": [[10.171, 3.395, 3.794]], "Ta": [[2.28, 1.246, 7.744], [1.846, 4.764, 8.81]]}}, "run_times": ["melt and quench on the learned potential PET-MAD-S 1.6 (with VASP's single points, to correct its pressure), 6 runs (99 to 100 atoms): 4,457 to 6,649 s each on 4 vCPUs (Intel Xeon).", "r²SCAN+rVV10 relaxation in VASP, 6 runs (99 to 100 atoms): 332 to 2,255 s each on 16 vCPUs (AMD EPYC, Intel Xeon).", "r²SCAN response to a field in VASP, 4 runs (99 to 100 atoms): 917 to 1,686 s each on 16 vCPUs (AMD EPYC, Intel Xeon).", "r²SCAN+rVV10 force constants in VASP, 4 runs (99 to 100 atoms): 932 to 1,377 s each on 16 vCPUs (AMD EPYC, Intel Xeon).", "r²SCAN+rVV10 elastic constants in VASP, with no result, 2 runs: 780 to 864 s each on 16 vCPUs (AMD EPYC).", "HSE06 levels in VASP, 4 runs (99 to 100 atoms): 191 to 237 s each on 16 vCPUs (AMD EPYC, Intel Xeon).", "r²SCAN optical spectrum in VASP, 4 runs (99 to 100 atoms): 736 to 1,064 s each on 16 vCPUs (AMD EPYC, Intel Xeon).", "r²SCAN+rVV10 elastic constants in VASP, 4 runs (100 atoms): 914 to 1,385 s each on 16 vCPUs (AMD EPYC)."]}